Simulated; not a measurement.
{"formula": "Pr3IrO7", "space_group": "Cmcm", "property": "band gap and magnetic moments under pressure", "method": {"name": "r²SCAN, from cells of slightly less and more volume with the shape and atoms relaxed, at 0 K", "program": "our DFT code", "known_error": "In our tests of r²SCAN on nine mostly stiff crystals without moments, the gap's dE/d ln V was on average 1.0 eV from the measured one and its dE/dP 7 meV per GPa, though a soft crystal's error per GPa can be many times that, and those tests say nothing of a magnet's slopes; none of those tests used our PAW files with 4f in the core."}, "notes": ["The slopes leave out spin–orbit coupling, which can change them.", "The remaining notes are on the crystal's structure and ground state.", "A real form can lie above another if it is made at high pressure or temperature. DFT can also misrank two forms, as r²SCAN puts rutile above anatase, and hcp Co above bcc.", "Pr is calculated as trivalent, with its 4f electrons held in the core, so their moment and levels are left out. Its PAW file is pslibrary's, regenerated with an added f projector that was set by agreement with VASP.", "Pr's filled 4f level can really lie above the anions' bands, and narrow the gap greatly.", "The ground state's values with spin–orbit coupling are our DFT code's without it, plus the changes that VASP finds in r²SCAN, since our DFT code can't add it with our PAW files that hold 4f electrons in the core.", "The magnetic orders were compared without spin–orbit coupling, which is strong on Ir, and can change which is lowest.", "r²SCAN can choose the wrong magnetic order, or give one to a crystal that really has none."], "caution": "Some of these results are doubtful; see the notes after them.", "values": {"gap_slope_with_pressure_meV_per_GPa": null, "gap_slope_with_log_volume_eV": null, "least_direct_gap_slope_with_log_volume_eV": null, "log_moment_slope_with_log_volume": null, "hydrostatic_bulk_modulus_GPa": null}, "structure": {"cell": {"a": 11.129, "b": 7.445, "c": 7.567}, "sites": [["Pr", "4a", 0, 0, 0], ["Pr", "8g", 0.2204, 0.3112, 0.25], ["Ir", "4b", 0, 0.5, 0], ["O", "4c", 0, 0.4098, 0.25], ["O", "8g", 0.131, 0.0278, 0.25], ["O", "16h", 0.1254, 0.3184, 0.541]], "relaxed_in": "r²SCAN", "starting_structure": "a calculated one from the Materials Project"}, "ground_state": {"method": "r²SCAN", "program": "our DFT code", "energy_above_hull_meV_per_atom": 6, "band_gap_eV": 0.24, "band_gap_with_spin_orbit_eV": 0.33, "magnetic_order_without_4f_moments": "antiferromagnetic"}, "notes_on_the_results": {"notes": ["Under pressure the cell has a strain that costs next to nothing, so no slope is given.", "Its elastic constants didn't settle whether the structure is mechanically stable, and these results are for it with its symmetry kept.", "The remaining notes are on the crystal's structure and ground state.", "The crystal lies 6 meV per atom above another structure of this formula, one built by analogy with a form of Pr₃MoO₇, in space group P2_12_12_1.", "The ground state's band edges weren't searched for again with spin–orbit coupling, so its gap with that may be too wide.", "Without a U, the gap in r²SCAN of a compound with moments on an open d shell can be several times too narrow.", "By the formula's charges, its Ir has four 5d electrons, and in an octahedron spin–orbit coupling usually leaves such an ion with no moment (J = 0). So the real crystal may well have no moments on Ir, and no order of them. In our tests K₂OsBr₆ and Ba₂YIrO₆ kept their moments even with the coupling, though both are really non-magnetic (Warzanowski et al., doi:10.1103/PhysRevB.108.125120, 2023; and Hammerath et al., arXiv:1707.06027, 2017)."]}, "run_times": {"this_property": ["Our DFT code, r²SCAN relaxation in a fixed cell, 5 runs (44 atoms, 75 k-points, spin-polarised): from 3.6 min (8 steps) to 5.5 min (9 steps) on 16 vCPUs (AMD EPYC), summing to 22 min."]}}